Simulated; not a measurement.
{"formula": "Sr2PmPaS6", "space_group": "P2_1/c", "property": "Bader charges", "method": {"name": "r²SCAN+rVV10, with Bader's analysis of the density", "program": "our DFT code", "known_error": "In our tests on ten compounds of lanthanides with 4f in the core, our DFT code's charge on the lanthanide was 0.03 to 0.08 e higher than VASP's, and no other element's differed by more."}, "notes": ["A Bader charge is not an oxidation state: in a salt it's usually smaller, and in an alloy it also counts how the atoms share the space.", "Our own script averages the atoms' charges, and gives any maximum of the density on a bond between two like atoms of a non-metal or metalloid to those atoms.", "The values leave out spin–orbit coupling.", "The remaining notes are on the crystal's structure and ground state.", "Few compounds of Pa have been made, so a missing competing phase is likelier than usual.", "Pm is calculated as trivalent, with its 4f electrons held in the core, so their moment and levels are left out. Its PAW file is pslibrary's, regenerated with an added f projector that was set by agreement with VASP.", "The gap in r²SCAN+rVV10 is usually too narrow, but the 4f levels that are left out, above all Pr's and Tb's, can really lie inside a wide gap, and make the real one narrower still.", "With spin–orbit coupling a gap in r²SCAN+rVV10 is usually too narrow, so it needn't be nearer the real one than the gap without.", "The ground state's values with spin–orbit coupling are our DFT code's without it, plus the changes that VASP finds in r²SCAN, since our DFT code can't add it with our PAW files that hold 4f electrons in the core."], "caution": "The crystal's structure or ground state is in some doubt; see the notes after the results.", "structure": {"cell": {"a": 6.949, "b": 7.501, "c": 12.309, "beta": 124.23}, "sites": [["Sr", "4e", 0.2208, 0.0831, 0.7494], ["Pm", "2a", 0, 0, 0], ["Pa", "2d", 0.5, 0, 0.5], ["S", "4e", 0.1309, 0.1851, 0.4376], ["S", "4e", 0.2566, 0.7002, 0.4336], ["S", "4e", 0.3817, 0.0434, 0.2574]], "relaxed_in": "r²SCAN+rVV10", "starting_structure": "a calculated one from the Alexandria database"}, "values": {"mean_charges_e": {"Sr": 1.57, "Pm": 1.96, "Pa": 2.37, "S": -1.24}, "mean_basin_volumes_Å3": {"Sr": 19.4, "Pm": 18.2, "Pa": 18.4, "S": 31.7}}, "ground_state": {"method": "r²SCAN+rVV10", "program": "our DFT code", "energy_above_hull_meV_per_atom": 0, "magnetic_order_without_4f_moments": "none"}, "notes_on_the_results": {"notes": ["The remaining notes are on the crystal's structure and ground state.", "The ground state's band edges weren't searched for again with spin–orbit coupling, so its gap with that may be too wide."]}, "run_times": {"this_property": ["Our DFT code, r²SCAN+rVV10 single point with Bader charges (20 atoms, 72 k-points): 38 s on 16 vCPUs (Intel Xeon)."]}}